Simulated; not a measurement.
{"formula": "RbNa2CeF6", "space_group": "R3", "property": "effective masses", "method": {"name": "r²SCAN+U without spin–orbit coupling or phonons, as the bare bands' conductivity masses, averaged over each edge's carriers at 300 K", "program": "The DFT code and BoltzTraP2 26.3.1"}, "notes": ["A carrier's mass is the harmonic mean over directions.", "The distance to the next band is the least at one k-point, among the states within 0.1 eV of the edge.", "A density-of-states mass is that of one band with both spins which would hold as many carriers.", "The moments are held in their order, which a real crystal may have lost at 300 K. Another order, even of nearly the same energy, can halve or double a heavy mass.", "Values are capped at 50 mₑ. A heavier mass is only rough, and the interpolation's noise can make it far too light.", "These masses can depend strongly on the U, and with the same U two codes differed by a quarter in one of our tests. Real carriers in such a crystal may hop as small polarons, which are left out.", "Coordinates of k are in the reciprocal axes of the conventional cell.", "The remaining notes are on the crystal's structure and ground state.", "In our tests on UO₂, CeO₂ and CeF₃, the gap in r²SCAN+U was about 1 to 3 eV too narrow (against the measured gaps in Chen and Kaltsoyannis, J. Phys. Chem. C 126, 11426, 2022; Lukens et al., Chemical Science, 2023; and Itoh et al., Journal of Luminescence, 2009).", "r²SCAN+U can choose the wrong magnetic order, or give one to a crystal that really has none."], "caution": "Some of these results are doubtful; see the notes after them.", "structure": {"cell": {"a": 6.09, "c": 15.536}, "sites": [["Rb", "3a", 0, 0, 0], ["Na", "3a", 0, 0, 0.2277], ["Na", "3a", 0, 0, 0.7367], ["Ce", "3a", 0, 0, 0.5233], ["F", "9b", 0.028, 0.6902, 0.8077], ["F", "9b", 0.1192, 0.3658, 0.2958]], "relaxed_in": "r²SCAN+U (U = 1 eV on Ce)", "starting_structure": "a calculated one from the Alexandria database"}, "values": {"electron_mass_mₑ": "over 50", "electron_masses_by_direction_mₑ": {"in the ab plane": "over 50", "along c": "over 50"}, "electron_density_of_states_mass_mₑ": 39, "effective_density_of_conduction_states_at_300_K_per_cm3": 6.1e+21, "conduction_bottom_at": "near k = (0.08, 0.21, 0.09)", "distance_to_the_next_conduction_band_of_its_spin_eV": 0.0, "distance_to_the_conduction_bottom_of_the_other_spin_eV": 0.52, "hole_mass_mₑ": "over 50", "hole_masses_by_direction_mₑ": {"in the ab plane": "over 50", "along c": "over 50"}, "hole_density_of_states_mass_mₑ": 36, "effective_density_of_valence_states_at_300_K_per_cm3": 5.5e+21, "valence_top_at": "zone-boundary point k = (0.5, 0, 0.5)", "distance_to_the_next_valence_band_of_its_spin_eV": "over 3", "distance_to_the_valence_top_of_the_other_spin_eV": "over 3"}, "ground_state": {"method": "r²SCAN+U", "program": "dft", "energy_above_hull_meV_per_atom": 70, "magnetic_order": "ferromagnetic", "kind_of_order_is_decided_in_this_method": false}, "notes_on_the_results": {"notes": ["Electrons, whose edge lies at a point near k = (0.08, 0.21, 0.09): 250 mₑ in the ab plane and 260 along c, with a harmonic mean of 250. Their density-of-states mass, that of one band with both spins which would hold as many carriers as all their valleys do, is 39.1 mₑ. At the edge's own wavevector, the next band of its spin lies 0.03 eV higher. Among the states within 0.1 eV of the edge, that vertical distance falls to zero. The other spin's edge lies about 0.52 eV higher.", "The valence band comes within 0.02 eV of its top at a point near k = (0.08, 0.21, 0.09) too.", "Holes, whose edge lies at the zone-boundary point k = (0.5, 0, 0.5): 4500 mₑ in the ab plane and 25000 along c, with a harmonic mean of 6200. Their band comes within 0.02 eV of that edge at a point near k = (0.08, 0.21, 0.09), where the gap counts as direct. Their density-of-states mass, that of one band with both spins which would hold as many carriers as all their valleys do, is 36.5 mₑ. At the edge's own wavevector, the next band of its spin lies 4.39 eV lower. Among the states within 0.1 eV of the edge, that vertical distance falls to about 4.37 eV. The other spin's edge lies about 4.37 eV lower.", "HSE06 puts the conduction bottom at Γ, so the electrons' masses may differ from these.", "HSE06 puts the valence top at Γ, so the holes' masses may differ from these.", "The gap of these bands, 2.24 eV, is well under HSE06's, 4.37, so their edges may be other states than the real ones, or have other shapes.", "The conduction band may be cerium's 4f, which r²SCAN misplaces.", "The remaining notes are on the crystal's structure and ground state.", "The magnetic order is undecided, since the lowest states are too close to rank with confidence."], "on_the_method": {"known_error": "We have no test on magnets or on bands as narrow as its electrons' and holes', whose masses depend strongly on the functional and the U, and whose real carriers often hop as small polarons."}}, "run_times": {"this_property": ["r²SCAN+U single point with band energies, 4 runs (10 atoms, 6×6×6 k-mesh, spin-polarised): from 11 s (bands at 43 k-points) to 83 s (bands at 320 k-points) on 16 vCPUs, summing to 2.5 min.", "r²SCAN+U single point with band energies (10 atoms, 6×6×6 k-mesh, bands at 2 k-points, spin-polarised): 71 s on 4 vCPUs (Intel Xeon).", "BoltzTraP2, band interpolation and Boltzmann transport (10 atoms, 4 bands, 63 irreducible k-points): 3 s on 4 vCPUs (AMD EPYC).", "Together these used 45 vCPU-minutes."]}}